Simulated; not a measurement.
{"formula": "Li2MoO3(TeO3)", "space_group": "P2_1/c", "property": "the gap and the moments in a hybrid functional", "method": {"name": "a hybrid functional, starting from the crystal as relaxed in r²SCAN", "program": "dft", "settings": {"hybrid": "PBE0"}, "run_in": "PBE0", "as_run": ["The DFT code calculated the crystal as relaxed in r²SCAN, with no atom moved, in PBE0, which has 25% exact exchange at every range, with the rest of exchange and correlation from PBE."], "in_general": "Bands and any moments are made self-consistent in the hybrid from the ground state's magnetic order, with atoms held and without spin–orbit coupling. The less a crystal screens, the more exact exchange it needs. In our tests against 125 nonmagnetic solids' measured gaps, HSE06 was mostly nearer where PBE0 gave under 5 eV, which averaged 0.5 too wide. PBE0 was nearer above. Beyond 6.5 eV both fell short. The DFT code gives the levels and the moments, and our own scripts find the band edges among them."}, "notes": ["The DFT code calculated the crystal as relaxed in r²SCAN, with no atom moved, in PBE0, which has 25% exact exchange at every range, with the rest of exchange and correlation from PBE."], "structure": {"cell": {"a": 5.378, "b": 13.071, "c": 8.437, "beta": 124.49}, "sites": [["Li", "4e", 0.0335, 0.0685, 0.2348], ["Li", "4e", 0.2606, 0.1458, 0.0169], ["Mo", "4e", 0.4736, 0.0892, 0.7545], ["Te", "4e", 0.1845, 0.7081, 0.9351], ["O", "4e", 0.1661, 0.055, 0.7675], ["O", "4e", 0.1943, 0.691, 0.71], ["O", "4e", 0.2179, 0.2495, 0.6908], ["O", "4e", 0.3025, 0.0209, 0.1627], ["O", "4e", 0.3107, 0.091, 0.5078], ["O", "4e", 0.3329, 0.6553, 0.4652]], "relaxed_in": "r²SCAN", "starting_structure": "a measured one from the Crystallography Open Database"}, "values": {"band_gap_by_PBE0_in_eV": 5.0}, "notes_on_the_results": {"notes": ["Band gap (PBE0): 5.00 eV, indirect, from Γ to a point near k = (0.07, 0.06, 0.43). The least direct gap is 5.10 eV, at Γ. r²SCAN's own gap is 3.36 eV, and its least direct gap is 3.46 eV. Here k is in the reciprocal axes of the conventional cell."]}, "run_times": {"this_calculation": ["PBE0 single point with band energies (40 atoms, 12 k-points, bands at 7 k-points): 3.3 min on 16 vCPUs (Intel Xeon)."]}}